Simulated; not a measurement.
{"formula": "Y2Ga9Sn", "space_group": "P4/mmm", "property": "plasma frequency and Fermi velocity", "method": {"name": "r²SCAN", "program": "The DFT code and BoltzTraP2 26.3.1", "known_error": "In our tests on 28 metals, its plasma frequencies missed the measured ones by 13% in the median and were mostly too high, most of all in the magnets Fe and FeSn, at 1.7 and 2.6 times the measured."}, "notes": ["BoltzTraP2 interpolated the bands from 3728 irreducible k-points. The sums over the Fermi surface are at 300 K, without spin–orbit coupling. The plasma frequency is Drude's, unscreened. All electrons are taken to have one mean free path λ, which isn't calculated. Correlations that make electrons heavier are left out.", "The remaining notes are on the crystal's structure and ground state.", "r²SCAN puts grey tin, the reference for Sn, about 0.1 eV per atom too far below white tin, the metal (against the real difference in Mehl et al., arXiv:2010.07168). So a metal's formation energy can be about 0.1 eV too high for each Sn atom, as our fit to measured intermetallics also finds, with a wide scatter. That changes its energy above the hull only where elemental Sn is a competing phase."], "values": {"plasma_frequency_eV": 5.81, "rms_fermi_velocity_1e5_m_per_s": 7.61, "resistivity_times_mean_free_path_1e-16_ohm_m2": 12.0, "lowest_plasma_frequency_eV": 5.66, "highest_plasma_frequency_eV": 5.89, "resistivity_times_mean_free_path_along_best_axis_1e-16_ohm_m2": 11.9, "resistivity_times_mean_free_path_along_worst_axis_1e-16_ohm_m2": 12.1}, "structure": {"cell": {"a": 4.257, "c": 13.03}, "sites": [["Y", "2g", 0, 0, 0.3387], ["Ga", "1c", 0.5, 0.5, 0], ["Ga", "2e", 0, 0.5, 0.5], ["Ga", "2h", 0.5, 0.5, 0.3413], ["Ga", "4i", 0, 0.5, 0.1697], ["Sn", "1a", 0, 0, 0]], "relaxed_in": "r²SCAN", "starting_structure": "a calculated one from the Alexandria database"}, "ground_state": {"method": "r²SCAN", "program": "dft", "energy_above_hull_meV_per_atom": 150, "magnetic_order": "none"}, "notes_on_the_results": {"notes": ["The plasma frequency is 5.89 eV in the ab plane and 5.66 along c, with a root mean square of 5.81. On their own k-mesh, these sums have 0.44 states per eV and atom at the Fermi level.", "The resistivity times λ is 11.9 × 10⁻¹⁶ Ω m² in the ab plane and 12.1 along c, with a harmonic mean of 12.0."]}, "run_times": {"this_property": ["r²SCAN single point with band energies (12 atoms, 243 k-points, bands at 45 k-points): 28 s on 4 vCPUs (Intel Xeon).", "r²SCAN single point with band energies, 11 runs (12 atoms, 243 k-points): from 11 s (bands at 98 k-points) to 40 s (bands at 320 k-points) on 16 vCPUs, summing to 4.5 min.", "BoltzTraP2, band interpolation and Boltzmann transport, 5 runs (12 atoms, 7 bands): from 8 s (45 irreducible k-points) to 28 s (1,416 irreducible k-points) on 4 vCPUs (AMD EPYC), summing to 66 s.", "BoltzTraP2, band interpolation and Boltzmann transport (12 atoms, 7 bands, 3,728 irreducible k-points): 72 s on 32 vCPUs (AMD EPYC).", "Together these used 2.0 vCPU-hours."]}}